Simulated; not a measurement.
{"formula": "YCo3B2", "space_group": "P6/mmm", "property": "sound speeds, the Debye temperature, and rough estimates of the thermal conductivity", "method": {"name": "Christoffel's equation for sound, starting from the crystal as relaxed in revTPSS", "program": "VASP 6.6.1", "run_in": "revTPSS", "by_quantity": ["Debye temperature, longitudinal speed of sound, transverse speed of sound: revTPSS, from the elastic constants"], "in_general": "The elastic constants, from strained cells in the ground state's own method, give the speeds and the Debye temperature. Cahill's model gives the conductivity of a glass, and Slack's formula a rough one for the crystal, with no scattering calculated and the anharmonicity guessed from Poisson's ratio. In our test on 51 measured crystals, with r²SCAN's elastic constants, Slack's was typically off by a factor of 2.6, either way. The ground state's own program gives the stresses. Our own scripts fit the elastic constants to them, and apply the published formulas."}, "structure": {"cell": {"a": 4.95, "c": 2.985}, "sites": [["Y", "1a", 0, 0, 0], ["Co", "3g", 0.5, 0, 0.5], ["B", "2c", "1/3", "2/3", 0]], "relaxed_in": "revTPSS", "starting_structure": "a measured one from the Crystallography Open Database"}, "values": {"longitudinal_sound_speed_of_a_polycrystal_in_km/s": 7.41, "shear_sound_speed_of_a_polycrystal_in_km/s": 4.3, "Debye_mean_of_the_sound_speeds_in_km/s": 4.75, "highest_sound_speed_in_any_direction_in_km/s": 7.61, "lowest_sound_speed_in_any_direction_in_km/s": 3.71, "acoustic_impedance_of_a_polycrystal_in_MRayl": 55.8, "Debye_temperature_from_the_elastic_constants_in_K": 645, "least_lattice_thermal_conductivity_at_300_K_by_Cahill's_model_in_W/(m_K)": 1.42, "lattice_thermal_conductivity_at_300_K_by_Slack's_formula_in_W/(m_K)": null}, "notes_on_the_results": {"notes": ["Sound, from the elastic constants by VASP's revTPSS: in a polycrystal 7.41 km/s lengthwise and 4.30 in shear, from a bulk modulus of 228 GPa, a shear modulus of 139 GPa and a density of 7.53 g/cm³. Its acoustic impedance is 55.8 MRayl.", "The three waves' speeds in km/s are 7.52, 4.65 and 4.48 along a; 6.62, 4.48 and 4.48 along c. Over all directions they range from 3.71 to 7.61.", "Debye temperature: 645 K, from a mean speed of 4.75 km/s, which is over the single crystal's directions and weights the slowest waves most.", "Cahill's model gives 1.42 W/(m K) at 300 K for the conductivity that its lattice would have as a glass, which is roughly the least that it could have.", "In revTPSS it is a metal, whose electrons carry and scatter heat, so Slack's estimate is left out."]}, "run_times": {"this_calculation": ["VASP, revTPSS single point (6 atoms, 528 k-points, light settings): 80 s on 4 vCPUs (Intel Xeon).", "VASP, revTPSS single point, 2 runs (12 atoms, 416 k-points, spin-polarised): 16 to 19 min each on 16 vCPUs (AMD EPYC).", "The learned potential PET-OMat, finite-difference Hessian to precondition DFT's relaxation, 6 runs: from 1 s to 11 s (both of those: 6 atoms) on 4 vCPUs, summing to 36 s.", "VASP, revTPSS relaxation, 2 runs (12 atoms, 416 k-points, spin-polarised): 52 min (3 steps) and 58 min (4 steps) on 16 vCPUs (AMD EPYC).", "VASP, revTPSS relaxation in a fixed cell for the elastic constants, 2 runs (6 atoms, 4,508 k-points, 1 step): 3.9 to 5.6 min each on 16 vCPUs (AMD EPYC).", "VASP, revTPSS relaxation in a fixed cell for the elastic constants, 2 runs (6 atoms, 4,508 k-points, 2 steps): 15 to 31 min each on 32 vCPUs (AMD EPYC).", "Together these used 66 vCPU-hours."]}}